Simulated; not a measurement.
{"material": "P6₃/mmc Zn(0001) on Fm-3m YSb(100)", "family": "joints between two conductors", "design": {"substrate": "YSb", "film": "Zn", "fit": 1}, "method": "One abrupt interface between two stoichiometric slabs in vacuum, at 0 K, with the film strained to the substrate. Indices are on the axes of each space group's standard setting. Each crystal was relaxed beforehand in r²SCAN+rVV10 in VASP. The learned potential PET-MAD ranked its faces and endings, and with D3 chose the arrangement, and but for magnetic metals and some other magnets set the film's thinning and inner displacements and each slab's far face, which DFT holds as they are. r²SCAN+rVV10 in our DFT code (PAW, 480 eV, dipole correction) relaxed up to 6 Å on each side of the interface, and the same atoms of each slab alone, for up to three pairs of endings. The values are those of the pair with the highest work of separation less the cost of its two cuts, which is the potential's less what the bare slabs gain in DFT.", "check_against_measurements": {"summary": "The works were compared with published values for 30 pairs. The 6 pairs of solid elements, whose values rest on estimated surface energies, were 0.27 J/m² off (root mean square), but the 24 of a metal on a carbide, nitride or boride, mostly measured as liquid drops and then raised by 28% (the median by which the solid metals' calculated surface energies exceed their liquids' measured surface tensions), were 1.3 J/m² too high on average, and their differences hardly beat predicting none (1.15 against 1.26 J/m²). The work functions of 41 faces, nearly all of elements, were 0.31 eV off, and 0.11 eV too low on average. Works between other compounds, and the distance, are unchecked. About a fifth of the library was added after this comparison: most of its magnets, ordered alloys and semimetals, every crystal of over 24 atoms, and those with Pr, Nd or a noble gas.", "properties": {"work of separation": {"bar": "missed, with an error in a change of 1.18 J/m², against a bar of 0.45 and 1.44 for predicting no change", "least_change_taken_as_resolved": "1.45 J/m²"}, "contact potential": {"bar": "missed, with an error in a change of 0.41 eV, against a bar of 0.30 and 0.82 for predicting no change", "least_change_taken_as_resolved": "0.45 eV"}}}, "warnings": ["Nothing tests how far the two crystals would react in time, or whether this interface could be grown. Other faces, endings or oxygen contents can give very different values."], "caution": "Some of these results are doubtful; see the notes after them.", "substrate": {"formula": "YSb", "space_group": "Fm-3m", "lattice_lengths_A": [6.192, 6.192, 6.192], "face": "(100)", "cells_in_the_ending": 1, "outer_planes_before_relaxing": "YSb, YSb at 3.1 Å", "on_the_relaxed_bare_face": "each element's outermost atom lies at a depth of 0.0 Å for Sb and 0.2 Å for Y", "bare_work_function_eV": 4.08}, "film": {"formula": "Zn", "space_group": "P6_3/mmc", "lattice_lengths_A": [2.628, 2.628, 4.727], "face": "(0001)", "cells_in_the_ending": 1, "outer_planes_before_relaxing": "Zn, Zn at 2.4 Å", "note": "The lattice lengths are the unstrained crystal's, and the bare levels the strained film's.", "bare_work_function_eV": 4.15}, "fit": "10 cells of Zn(0001) on 3 of YSb(100), with [1-100] along [011], in 57.5 Å² and 74 atoms; the film is strained by +0.0% and −3.8% in the plane and +4.3% along its normal", "values": {"work_of_separation_J_per_m2": 0.93, "shortest_distance_across_A": 2.68, "contact_potential_eV": 0.07}, "standard_errors": {}, "definitions": {"work_of_separation_J_per_m2": "The energy to part the interface into two relaxed slabs, with the film still strained.", "shortest_distance_across_A": "The shortest distance between an atom of the substrate and one of the film.", "contact_potential_eV": "The film's work function less the substrate's, on the bare faces that join."}, "search": ["the learned potential PET-MAD, with D3's dispersion, relaxed 32 placings, and has a work of separation of 1.17 J/m² for this one", "YSb ends, before relaxing and in one cell of its face, in YSb, YSb at 3.1 Å", "Zn ends, before relaxing and in one cell of its face, in Zn, Zn at 2.4 Å"], "other_endings": [], "bonding": "shortest distance across 2.68 Å (Zn–Sb, the film's atom first); contacts within 1.17 times their covalent radii and 0.7 Å of both atoms' shortest: Zn–Sb 7.0 per nm² at 2.68–2.97 Å, Zn–Y 17.4 per nm² at 3.05–3.64 Å", "structure": {"cell_A": [[4.379, 0.0, 0.0], [0.0, 13.136, 0.0], [0.0, 0.0, 35.84]], "symbols": "Y Sb Y Sb Y Sb Y Sb Y Sb Y Sb Y Sb Y Sb Y Sb Y Sb Y Sb Y Sb Zn Zn Zn Zn Zn Zn Zn Zn Zn Zn Zn Zn Zn Zn Zn Zn Zn Zn Zn Zn Zn Zn Zn Zn Zn Zn Zn Zn Zn Zn Zn Zn Zn Zn Zn Zn Zn Zn Zn Zn Zn Zn Zn Zn Zn Zn Zn Zn Zn Zn", "substrate_atoms": 24, "positions_from_the_learned_potential_A": [[2.19, 2.2, 7.16], [4.38, 0.01, 6.91], [0.0, 0.01, 10.07], [2.19, 2.2, 10.15], [2.2, 2.2, 13.2], [0.0, 0.02, 13.22], [4.37, 13.07, 16.37], [2.19, 2.15, 16.3], [2.19, 6.58, 7.16], [4.38, 4.39, 6.91], [0.0, 4.38, 10.07], [2.19, 6.57, 10.15], [2.19, 6.56, 13.18], [0.0, 4.38, 13.3], [4.36, 4.42, 16.55], [2.19, 6.65, 16.25], [2.19, 10.96, 7.16], [4.38, 8.77, 6.91], [0.0, 8.76, 10.07], [2.19, 10.95, 10.15], [2.19, 10.96, 13.13], [0.0, 8.75, 13.18], [0.0, 8.84, 16.3], [2.19, 10.95, 16.09], [1.76, 3.19, 28.93], [2.45, 1.88, 26.47], [1.74, 3.2, 24.07], [2.41, 1.89, 21.1], [2.1, 3.25, 18.83], [1.76, 5.82, 28.93], [2.45, 4.51, 26.47], [1.74, 5.83, 24.07], [2.44, 4.51, 21.69], [2.1, 5.75, 18.81], [3.95, 4.51, 28.93], [0.26, 3.19, 26.47], [3.93, 4.51, 24.07], [0.26, 3.16, 21.81], [4.27, 4.5, 19.57], [1.76, 8.45, 28.93], [2.45, 7.13, 26.47], [1.74, 8.45, 24.07], [2.4, 7.12, 21.1], [2.13, 8.45, 18.75], [3.95, 7.13, 28.93], [0.26, 5.82, 26.47], [3.93, 7.14, 24.07], [0.26, 5.87, 21.81], [4.34, 7.12, 19.28], [1.76, 11.07, 28.93], [2.45, 9.76, 26.47], [1.74, 11.08, 24.07], [2.4, 9.76, 21.26], [2.09, 11.1, 18.76], [3.95, 9.76, 28.93], [0.26, 8.45, 26.47], [3.93, 9.77, 24.07], [0.22, 8.45, 21.82], [4.33, 9.75, 19.39], [1.76, 0.57, 28.93], [2.45, 12.39, 26.47], [1.74, 0.57, 24.07], [2.44, 12.41, 21.56], [2.11, 0.55, 18.77], [3.95, 12.39, 28.93], [0.26, 11.07, 26.47], [3.93, 12.39, 24.07], [0.25, 11.07, 21.77], [4.28, 12.41, 19.45], [3.95, 1.88, 28.93], [0.26, 0.57, 26.47], [3.93, 1.89, 24.07], [0.25, 0.59, 21.81], [4.34, 1.89, 19.28]], "relaxed_positions_A": [[2.19, 2.2, 7.16], [4.38, 0.01, 6.91], [0.0, 0.01, 10.07], [2.19, 2.2, 10.15], [2.19, 2.2, 13.21], [-0.01, 0.02, 13.21], [4.37, 13.06, 16.34], [2.19, 2.14, 16.32], [2.19, 6.58, 7.16], [4.38, 4.39, 6.91], [0.0, 4.38, 10.07], [2.19, 6.57, 10.15], [2.18, 6.55, 13.19], [-0.01, 4.38, 13.28], [4.36, 4.41, 16.5], [2.19, 6.65, 16.27], [2.19, 10.96, 7.16], [4.38, 8.77, 6.91], [0.0, 8.76, 10.07], [2.19, 10.95, 10.15], [2.19, 10.96, 13.13], [-0.01, 8.75, 13.18], [-0.0, 8.82, 16.26], [2.19, 10.94, 16.11], [1.81, 3.19, 28.98], [2.51, 1.88, 26.52], [1.8, 3.2, 24.13], [2.42, 1.9, 21.22], [2.09, 3.25, 18.85], [1.81, 5.82, 28.98], [2.51, 4.51, 26.52], [1.8, 5.83, 24.13], [2.46, 4.51, 21.71], [2.09, 5.77, 18.84], [4.0, 4.51, 28.98], [0.32, 3.19, 26.52], [3.99, 4.51, 24.13], [0.28, 3.18, 21.86], [4.26, 4.51, 19.55], [1.81, 8.45, 28.98], [2.51, 7.13, 26.52], [1.8, 8.45, 24.13], [2.42, 7.11, 21.25], [2.1, 8.45, 18.89], [4.0, 7.13, 28.98], [0.32, 5.82, 26.52], [3.99, 7.14, 24.13], [0.27, 5.84, 21.85], [4.32, 7.12, 19.39], [1.81, 11.08, 28.98], [2.51, 9.76, 26.52], [1.8, 11.08, 24.13], [2.44, 9.77, 21.46], [2.06, 11.1, 18.78], [4.0, 9.76, 28.98], [0.32, 8.45, 26.52], [3.99, 9.77, 24.13], [0.26, 8.44, 21.84], [4.28, 9.78, 19.41], [1.81, 0.57, 28.98], [2.51, 12.39, 26.52], [1.8, 0.57, 24.13], [2.46, 12.41, 21.65], [2.1, 0.57, 18.84], [4.0, 12.39, 28.98], [0.32, 11.08, 26.52], [3.99, 12.39, 24.13], [0.28, 11.08, 21.79], [4.26, 12.4, 19.45], [4.0, 1.88, 28.98], [0.32, 0.57, 26.52], [3.99, 1.89, 24.13], [0.28, 0.59, 21.84], [4.33, 1.89, 19.4]], "largest_force_eV_per_A": 0.031}, "notes_on_the_results": {"warnings": ["YSb has few states at its Fermi level, which its faces, strain or doping can therefore move, and it's calculated without spin–orbit coupling."]}, "run_times": ["structure search with the learned potential PET-MAD and D3 (74 atoms): 119 s on 16 vCPUs (AMD EPYC).", "r²SCAN+rVV10 relaxation of a slab in our DFT code, 3 runs (24 to 74 atoms): 35 to 508 s each on 16 vCPUs (Intel Xeon).", "r²SCAN+rVV10 single point of a slab in our DFT code (74 atoms): 380 s on 60 vCPUs (Intel Xeon).", "r²SCAN+rVV10 single point of a slab in our DFT code, 2 runs (24 to 50 atoms): 81 to 165 s each on 16 vCPUs (Intel Xeon)."]}